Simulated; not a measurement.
{"formula": "Ti2MnPt", "space_group": "P4/mmm", "property": "optical response and colour of a metal", "method": {"name": "r²SCAN", "program": "dft", "known_error": "In our tests on 21 metals, its reflectance near 633 nm missed the measured one by 4 percentage points in the median, but by 19 to 28 in copper, TiN and AuAl₂, and in an earlier test by 38 in VN."}, "notes": ["The spectrum is that of independent particles, without local fields or spin–orbit coupling. The free electrons' damping isn't calculated, but taken as 0.1 eV. The transitions between bands are smeared by 0.1 eV, and their lifetimes, which would smooth peaks and dips, are left out.", "A reflectance is a flat surface's at normal incidence, and the colour is that of its mirror reflection in daylight. They and ε are means over polarisations. The film is free-standing and has that mean ε, and the sunlight is AM1.5G. The sphere is far smaller than the wavelength, and a value for a range is a mean over photon energy. The dip is the lowest clear local minimum from 390 to 750 nm, and its place is only rough.", "These are the figures of the magnetic order that is given, and can change much with that order. The plasma energy and colour can be far off if the moments are false.", "The lowest plasmon is taken as the first energy at which ε₁ rises through zero with an ε₂ under 2, or under 5 if that zero is sharp. The strongest peak of energy loss can lie far higher. Over 8 eV ε₁ often grazes zero, so the plasmon can be many eV wide, and another zero could have counted. Its energy hasn't been tested against measurement.", "The remaining notes are on the crystal's structure and ground state.", "r²SCAN can give a metal moments that are too large, or that the real one lacks, and can choose the wrong order."], "caution": "The crystal's structure or ground state is in some doubt; see the notes after the results.", "structure": {"cell": {"a": 4.299, "c": 3.29}, "sites": [["Ti", "2e", 0, 0.5, 0.5], ["Mn", "1a", 0, 0, 0], ["Pt", "1c", 0.5, 0.5, 0]], "relaxed_in": "r²SCAN", "starting_structure": "a calculated one from the Alexandria database"}, "values": {"unscreened_plasma_energy_of_free_electrons_eV": 5.34, "least_unscreened_plasma_energy_over_polarisations_eV": 4.97, "polarisation_of_plasmon_and_onset": "along c", "lowest_plasmon_eV": 13.57, "interband_onset_eV": null, "reflectance_percent": {"450 nm": 41, "550 nm": 51, "633 nm": 55, "650 nm": 57}, "permittivity_at_633_nm": {"ε1": -3.8, "ε2": 14}, "dip_in_reflectance": {"wavelength_nm": 480, "reflectance_percent": 40}, "interband_ε2": {"0.5 eV": 88, "0.75 eV": 61, "1 eV": 39, "1.25 eV": 23, "1.5 eV": 17, "2 eV": 14, "3 eV": 13, "5 eV": 12}, "plasmonic_quality_−ε1/ε2_at_633_nm": 0.27, "colour_CIELAB": {"L*": 76, "a*": 3, "b*": 10, "C*": 11}, "sunlight_absorbed_by_an_opaque_piece_percent": 37, "daylight_through_a_10_nm_film_percent": 34, "width_of_hyperbolic_range_eV": 0.0, "absorption_of_a_small_sphere_in_water_um2_per_um3": {"400 to 700 nm": 19, "700 to 1350 nm": 5.0}, "mean_interband_ε2_from_800_to_2500_nm": 42}, "ground_state": {"method": "r²SCAN", "program": "dft", "energy_above_hull_meV_per_atom": 64, "magnetic_order": "ferrimagnetic"}, "notes_on_the_results": {"notes": ["The free electrons' plasma energy is 5.34 eV (5.0 across c and 6.0 along c). The plasmon is given for light polarised along c, where the crystal conducts best. That polarisation's ε₁ first rises through zero at 2.55 eV, but with an ε₂ of 8.5 that is too damped to count as a plasmon. The lowest zero that is sharp, or has little loss, is the plasmon at 13.57 eV.", "Up to 8 eV, the mean ε₂ of the transitions between bands has a local peak of 14 at 3.2 eV. For light polarised along c, the ε₂ of the transitions between bands is already over 1 at 0.3 eV, the lowest energy that is looked at, so no onset is given. A clear window, in which it stays under 1 just above the plasmon, is looked for only where the plasmon lies under 5 eV.", "At 633 nm, depending on the polarisation, it reflects 53% across c and 58% along c, a contrast of 5 points.", "Between 0.5 and 5 eV, a small sphere of it in water absorbs with its most prominent peak at 2.44 eV, where its cross-section for each volume is 23 μm² per μm³ and ε is −2.5 + 9.0i for the polarisation that absorbs most. By 5 eV that cross-section has risen further, to 44. The sphere's plasmon needs ε₁ near −3.5 and a small ε₂.", "From 3.76 eV to 4.34 eV, ε₁ is negative for one polarisation and positive for another, and that is the widest of several such stretches. But to count as hyperbolic it has to be larger in size than ε₂ in both, and no such range is 0.05 eV wide. Within that stretch it comes nearest at 4.08 eV, where ε is −1.4 + 12i across c and 3.8 + 16i along c.", "The remaining notes are on the crystal's structure and ground state.", "Another structure of this formula, one from OQMD in space group P4/mmm too but with its atoms arranged differently, lies 43 meV per atom below the crystal."]}, "run_times": {"this_property": ["r²SCAN single point with independent-particle optics (4 atoms, 3,328 k-points, 832-point k-mesh for the optics, 72 bands, k·p interpolation between the k-points, spin-polarised): 2.5 min on 4 vCPUs (Intel Xeon)."]}}